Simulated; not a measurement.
{"material": "amorphous B₅₃Ca₂₀Si₁₈Al₉ oxide", "nominal_atomic_percent": {"Al": 3.61, "B": 21.29, "Ca": 8.03, "O": 59.84, "Si": 7.23}, "how_its_cells_were_made": "The learned potential PET-MAD-S 1.6 cooled 6 melts of about 100 atoms (starting temperature 3000 to 4000 K) at 84 to 110 K/ps, with its pressure corrected to DFT's, to 45% of their starting temperature, and then to 300 K in a few ps. VASP, in r²SCAN+rVV10 without spin, then relaxed each glass's atoms and volume at 0 K. Springs kept the hot anions from pairing. So fast a quench leaves more disorder than a real glass has, and the composition may really crystallise or unmix.", "caution": "Some of these results are doubtful; see the notes after them.", "cell": "Number 3 of 6. One cell's values scatter about the glass's.", "atoms_in_the_cell": {"Al": 4, "B": 22, "Ca": 8, "O": 61, "Si": 7}, "structure": {"method": "A learned potential's quench, last relaxed in r²SCAN+rVV10 by our DFT code.", "cubic_cell_side_angstrom": 10.856, "positions_angstrom": {"Al": [[8.89, 8.16, 0.31], [6.22, 4.24, 4.89], [2.56, 5.96, 1.1], [10.58, 3.05, 8.07]], "B": [[2.34, 1.3, 1.68], [0.96, 0.31, 8.17], [6.06, 10.5, 4.01], [9.35, 8.5, 5.94], [2.01, 8.09, 10.3], [6.66, 9.81, 1.43], [8.35, 3.97, 8.67], [5.11, 8.37, 2.84], [3.86, 3.23, 7.88], [6.12, 7.54, 0.62], [7.36, 9.92, 6.63], [4.81, 4.58, 2.52], [0.61, 4.42, 10.15], [10.17, 2.35, 5.47], [0.73, 5.62, 3.39], [5.04, 9.14, 7.16], [10.21, 10.48, 0.18], [0.53, 1.8, 3.27], [0.56, 9.04, 4.53], [5.24, 5.08, 7.23], [7.13, 1.36, 1.44], [4.2, 7.74, 10.27]], "Ca": [[2.51, 5.69, 8.56], [10.57, 5.64, 6.37], [9.11, 0.4, 8.49], [3.02, 10.23, 3.97], [7.35, 6.74, 7.82], [1.79, 8.62, 7.36], [5.07, 4.49, 10.48], [3.65, 6.57, 5.22]], "O": [[0.52, 4.47, 8.77], [1.04, 8.91, 3.19], [10.67, 5.21, 4.12], [10.02, 7.83, 1.58], [7.59, 4.29, 9.84], [1.23, 7.64, 9.37], [0.4, 10.05, 0.96], [5.22, 7.56, 1.76], [5.97, 4.09, 1.89], [4.81, 4.74, 3.88], [9.19, 7.41, 6.65], [6.02, 5.49, 6.15], [7.13, 0.42, 6.85], [8.52, 4.81, 1.39], [10.05, 0.98, 10.85], [6.56, 6.18, 0.45], [5.96, 1.7, 0.75], [3.98, 1.93, 7.48], [1.77, 1.22, 2.95], [0.22, 1.83, 4.56], [1.83, 6.45, 6.55], [7.64, 4.36, 3.88], [4.15, 8.21, 6.86], [3.59, 0.77, 1.62], [8.91, 2.7, 8.6], [5.52, 7.97, 10.21], [8.78, 6.71, 10.19], [1.48, 5.13, 0.0], [8.64, 4.89, 7.77], [3.49, 3.64, 9.09], [9.35, 9.67, 10.38], [10.17, 8.57, 4.82], [10.61, 2.31, 2.28], [4.14, 0.88, 9.9], [3.68, 6.48, 10.57], [8.94, 1.81, 5.59], [4.83, 10.3, 7.84], [4.2, 4.2, 6.88], [4.13, 8.24, 3.72], [7.87, 2.35, 2.02], [10.61, 3.49, 10.74], [3.25, 8.72, 10.06], [0.53, 1.58, 8.42], [4.98, 10.72, 4.69], [1.72, 6.05, 2.72], [3.78, 4.79, 1.67], [8.65, 9.67, 6.28], [5.42, 5.58, 8.44], [7.24, 0.34, 4.23], [6.12, 9.45, 2.94], [0.09, 10.17, 7.99], [1.78, 7.83, 0.87], [7.55, 0.05, 1.51], [1.68, 1.82, 0.62], [7.25, 8.54, 0.93], [2.32, 10.85, 8.15], [6.39, 2.63, 5.52], [6.46, 8.92, 6.88], [1.43, 9.57, 5.37], [5.44, 10.07, 0.75], [10.64, 3.28, 6.34]], "Si": [[4.77, 0.62, 0.47], [3.81, 0.57, 8.34], [0.08, 2.17, 0.69], [7.37, 1.39, 5.5], [7.55, 3.92, 2.35], [0.54, 8.58, 1.7], [7.96, 5.5, 0.03]]}}, "density": {"method": "The volume that VASP's r²SCAN+rVV10 gave after the learned potential's quench.", "known_error": "It was 4% from the measured density (root mean square) in 45 oxide glasses and dense films.", "g_per_cm3": 2.39}, "thermal_conductivity": {"method": "Calculated by the harmonic theory of Allen and Feldman, in r²SCAN+rVV10 without spin, by our plane-wave PAW DFT code. That relaxed the cell's atoms again at its volume, to 0.003 eV/Å, and found its force constants by perturbation theory, at 500 eV and Γ. They were interpolated to 4×4×4 wavevectors, with the long-ranged forces of the Born charges. A mode's diffusivity sums its couplings to the others by the heat flux, and we gave that sum's delta function a Gaussian's standard deviation of 1.6 meV, which is four spacings of the lower half of the modes. The modes have Bose–Einstein statistics, and the structure is frozen at every temperature. Anharmonicity, the long free paths of sound waves, any electrons' heat and a film's interfaces are left out.", "known_error": "It usually reads low, and it failed its check on films. For about 55 bulk oxide glasses at room temperature, it gave a median 0.8 of the measured value, and 0.65 to 1.1 for eight in ten. About a quarter of those were measured as diffusivities, which we multiplied by our own heat capacities. For 19 oxide and nitride films the median was 0.8 too, but that range was 0.5 to 1.6, and it predicted the changes between one laboratory's films no better than assuming none. In–Zn and In–Ga–Zn oxides read 0.45 to 0.75, and no oxide of Hf or Zr could be checked. Other temperatures are nearly unchecked, and the cold values can be much lower still, as Si₃N₄'s was at 100 K.", "cautions": ["Some of these results are doubtful; see the notes after them."], "at_300_k_w_per_m_k": 0.701, "along_x_y_and_z_at_300_k_w_per_m_k": [0.708, 0.7, 0.696], "by_temperature_w_per_m_k": {"100 K": 0.387, "150 K": 0.51, "200 K": 0.594, "250 K": 0.655, "300 K": 0.701, "400 K": 0.768, "500 K": 0.811, "600 K": 0.842}, "notes_on_the_results": {"cautions": ["In this cell, some interpolated modes away from Γ are imaginary, and are left out."]}}, "dielectric_response": {"method": "Perturbation theory in r²SCAN+rVV10 by our DFT code, on a shifted 2×2×2 mesh, with the ions' part from the harmonic modes at Γ. One soft mode can dominate that part in a cell.", "known_error": "These weren't themselves checked against measurements. In 356 oxide cells both constants were a median 2% above those of a method in VASP, whose static constant erred by about 25% against measured oxides. That one was 1.6 to 1.8 times too high for five of nine films with much La or Zr, and only 0.4 to 0.6 of the four highest measured constants, those of Nb₂O₅, SrTa₂O₆, LaLuO₃ and a bismuth borate.", "electronic_dielectric_constant": 2.43, "static_dielectric_constant": 5.68, "mean_born_charges_e": {"Al": 2.78, "B": 2.12, "Ca": 2.32, "O": -1.62, "Si": 3.24}}, "notes_on_the_results": {"caution": ["In this cell, as last relaxed in r²SCAN+rVV10 by our DFT code, boron has only two neighbours within 2 Å at 1 of 22 sites. The learned potential's fast quench often leaves such atoms, which a real glass needn't have. In r²SCAN+rVV10, cells with them typically have a harmonic mode at 1,800 to 2,100 cm⁻¹, which cells without them lack."]}, "run_times": ["r²SCAN+rVV10 relaxation, perturbation theory with a field and Allen–Feldman sums in our DFT code (102 atoms): 412 s on 16 vCPUs (AMD EPYC)."]}